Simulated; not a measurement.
{"formula": "Ti3MoRh2", "space_group": "P4/mmm", "property": "optical response and colour of a metal", "method": {"name": "r²SCAN", "program": "dft", "known_error": "In our tests on 21 metals, its reflectance near 633 nm missed the measured one by 4 percentage points in the median, but by 19 to 28 in copper, TiN and AuAl₂, and in an earlier test by 38 in VN."}, "notes": ["The spectrum is that of independent particles, without local fields or spin–orbit coupling. The free electrons' damping isn't calculated, but taken as 0.1 eV. The transitions between bands are smeared by 0.1 eV, and their lifetimes, which would smooth peaks and dips, are left out.", "A reflectance is a flat surface's at normal incidence, and the colour is that of its mirror reflection in daylight. They and ε are means over polarisations. The film is free-standing and has that mean ε, and the sunlight is AM1.5G. The sphere is far smaller than the wavelength, and a value for a range is a mean over photon energy. The dip is the lowest clear local minimum from 390 to 750 nm, and its place is only rough.", "The lowest plasmon is taken as the first energy at which ε₁ rises through zero with an ε₂ under 2, or under 5 if that zero is sharp. The strongest peak of energy loss can lie far higher. Over 8 eV ε₁ often grazes zero, so the plasmon can be many eV wide, and another zero could have counted. Its energy hasn't been tested against measurement."], "caution": "The crystal's structure or ground state is in some doubt; see the notes after the results.", "values": {"unscreened_plasma_energy_of_free_electrons_eV": 3.71, "least_unscreened_plasma_energy_over_polarisations_eV": 3.05, "polarisation_of_plasmon_and_onset": "across c", "lowest_plasmon_eV": 11.06, "interband_onset_eV": null, "reflectance_percent": {"450 nm": 50, "550 nm": 56, "633 nm": 61, "650 nm": 61}, "permittivity_at_633_nm": {"ε1": -2.5, "ε2": 29}, "dip_in_reflectance": {"wavelength_nm": 430, "reflectance_percent": 48}, "interband_ε2": {"0.5 eV": 76, "0.75 eV": 56, "1 eV": 47, "1.25 eV": 43, "1.5 eV": 39, "2 eV": 27, "3 eV": 19, "5 eV": 13}, "plasmonic_quality_−ε1/ε2_at_633_nm": 0.09, "colour_CIELAB": {"L*": 80, "a*": -1, "b*": 6, "C*": 6}, "sunlight_absorbed_by_an_opaque_piece_percent": 39, "daylight_through_a_10_nm_film_percent": 18, "width_of_hyperbolic_range_eV": 0.0, "absorption_of_a_small_sphere_in_water_um2_per_um3": {"400 to 700 nm": 11, "700 to 1350 nm": 3.5}, "mean_interband_ε2_from_800_to_2500_nm": 50}, "structure": {"cell": {"a": 3.118, "c": 9.28}, "sites": [["Ti", "1a", 0, 0, 0], ["Ti", "2g", 0, 0, 0.3374], ["Mo", "1d", 0.5, 0.5, 0.5], ["Rh", "2h", 0.5, 0.5, 0.1595]], "relaxed_in": "r²SCAN", "starting_structure": "a calculated one from the Open Quantum Materials Database"}, "ground_state": {"method": "r²SCAN", "program": "dft", "energy_above_hull_meV_per_atom": 47, "magnetic_order": "none"}, "notes_on_the_results": {"notes": ["The free electrons' plasma energy is 3.71 eV (4.0 across c and 3.1 along c). The plasmon is given for light polarised across c, where the crystal conducts best. That polarisation's ε₁ first rises through zero at 2.06 eV, but with an ε₂ of 24 that is too damped to count as a plasmon. The lowest zero that is sharp, or has little loss, is the plasmon at 11.06 eV.", "Up to 8 eV, the mean ε₂ of the transitions between bands has a local peak of 25 at 4.0 eV. For light polarised across c, the ε₂ of the transitions between bands is already over 1 at 0.3 eV, the lowest energy that is looked at, so no onset is given. A clear window, in which it stays under 1 just above the plasmon, is looked for only where the plasmon lies under 5 eV.", "At 633 nm, depending on the polarisation, it reflects 59% across c and 64% along c, a contrast of 4 points by the unrounded values.", "The absorption of a small sphere of it in water has no strong, clear peak between 0.5 and 5 eV, but rises to 37 μm² per μm³ by 5 eV. The sphere's plasmon needs ε₁ near −3.5 and a small ε₂.", "From 0.3 eV, the lowest energy that is looked at, to 1.79 eV, ε₁ is negative for one polarisation and positive for another, and that is the widest of several such stretches. But to count as hyperbolic it has to be larger in size than ε₂ in both, and no such range is 0.05 eV wide. Within that stretch it comes nearest at 0.40 eV, where ε is −55 + 110i across c and 24 + 93i along c.", "The remaining notes are on the crystal's structure and ground state.", "Another structure of this formula, one built by analogy with a form of Hf₃MoRh₂, in space group P-3m1, lies 47 meV per atom below the crystal."]}, "run_times": {"this_property": ["r²SCAN single point with independent-particle optics (6 atoms, 726 k-points, 59 empty bands): 8.4 min on 4 vCPUs (AMD EPYC)."]}}